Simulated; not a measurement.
{"property": "migration barrier of a dopant or an impurity", "host": "ZnS", "host_structure": "zinc-blende", "guest": "Co", "defect": "interstitial Co", "charge": 1, "unpaired_electrons": 2, "choice_of_charge": "A rough first look in r²SCAN tried the charges +3, +2, +1 and 0, and set aside +3, for which it had no lowest form that held its carriers. This one was taken as the lowest of the rest over part of the gap. It needn't be the stable one at a given Fermi level.", "definition": "The highest point of the lowest path that was found on which the guest can travel without end in at least one direction, counted from the defect's lowest form (a form is a relaxed local minimum), at a fixed charge and spin. As for diffusion in equilibrium, the path needn't pass through that form, though a guest that starts there has to get out of it first. The guest may take a host atom's site while that atom stays beside it (within 3.3 Å for the lowest form, unless the path has a lower one, and about 4.7 Å on the way, or 0.3 Å more in the larger cell). It leaves out the energy to form the defect, and any trapping at others.", "method": "Plane-wave PAW DFT in our DFT code, on the host's r²SCAN lattice, with the supercell fixed and all atoms free. Forms were relaxed from many starts and joined by climbing-image elastic bands, in r²SCAN at 420 eV, in 64 sites with 2×2×2 k-points. The search then went on from its low forms and hops in 216 sites with one mean-value k-point. In all it took 61 relaxations and 27 bands in r²SCAN. r²SCAN's barrier is from single points on the deciding structures, at 520 eV with 2×2×2 k-points. HSE06's adds to each of those the change from r²SCAN to HSE06 in the 64-site cell, where both relaxed the forms and the bands. HSE06 had no search of its own. The number of unpaired electrons was held, and a path on which it changes could be lower. A charged cell has a uniform background, and no correction, which would nearly cancel in a barrier. There is no zero-point, thermal, spin–orbit or added dispersion term.", "known_errors": "Against measured barriers of interstitials, r²SCAN missed 13 in covalent semiconductors, mostly silicon, by 0.11 eV on average (at worst 0.75 too low); 5 of H, Li and He in TiO₂, SnO₂ and In₂O₃ by 0.42 eV on average (at worst 1.15 too low); and 10 loosely measured ones, most in nitrides, by 0.43 eV on average (at worst 1.15 too low). HSE06 did about as well. None was of a halogen or in HfO₂, ZrO₂ or Al₂O₃, and a measured barrier can include trapping or be along a harder direction. The search can miss a lower form or path. A second one, with other random starts and twice the effort, moved 3 of 97 barriers by over 0.1 eV. VASP, on the same structures, came within 0.02 eV of 18 r²SCAN barriers of closed-shell defects in hosts with a gap, on average, and 0.11 at worst.", "migration_barrier_eV": {"r2SCAN": 0.59, "HSE06": 0.66}, "r2SCAN_barrier_is_for_travel": "in all three dimensions", "directions": {"about": "These are r²SCAN's as relaxed, and those by extent count from form A. Directions and planes are in the conventional cell, and stand for their equivalents, which together may span more dimensions than one path does. All but the lowest had a lighter search, and so are upper bounds.", "r2SCAN_barriers_by_extent_of_travel_eV": {"in all three dimensions": 0.59}}, "path": {"about": "Structures and energies here are r²SCAN's as relaxed, before the final single points, and energies count from form A. A letter stands for all of a form's copies by symmetry, and a hop may be taken either way. Up to five of the lowest forms are listed, with those on the path. Other atoms than those named may lie well off their sites.", "forms": {"A": {"r2SCAN_energy_eV": 0.0, "is": "Co between the sites. Nearest to the guest are 4 Zn at 2.52 Å and 6 S at 2.65 to 2.66 Å."}, "B": {"r2SCAN_energy_eV": 0.16, "is": "Co between the sites. Nearest to the guest are 1 S at 2.19 Å, 3 S at 2.44 Å and 3 Zn at 2.66 to 2.67 Å."}, "C": {"r2SCAN_energy_eV": 0.77, "is": "Co on a site of Zn, with a displaced Zn atom 2.4 Å from it. Nearest to the guest are 4 S at 2.31 to 2.34 Å and 1 Zn at 2.36 Å."}}, "hops": [{"hop": 1, "between": ["A", "B"], "largest_moves": "Co by 2.6 Å", "r2SCAN_energies_along_it_eV": [0.0, 0.19, 0.59, 0.42, 0.24, 0.16, 0.16], "is_the_highest": true, "its_moments_or_occupations_change_on_the_way": true}, {"hop": 2, "between": ["B", "B"], "largest_moves": "Co by 0.4 Å", "r2SCAN_energies_along_it_eV": [0.16, 0.16, 0.18, 0.16, 0.16]}], "a_sequence_of_hops_that_repeats": [1, 2, 1], "at_the_highest_saddle": "Nearest to the guest are 3 S at 2.28 to 2.37 Å and 3 Zn at 2.36 to 2.54 Å."}, "r2SCAN_as_relaxed_by_sites_in_the_supercell_eV": {"64": 0.59, "216": 0.59, "64, for the larger cell's form and saddle": 0.59}, "structures": {"about": "The cells are the host's r²SCAN ones. The atoms are those within 4.5 Å of the guest, in Å from it, as r²SCAN relaxed them. The saddle needn't lie beside the lowest form.", "space_group": "F-43m (216)", "conventional_cell_ang": [[5.389, 0.0, 0.0], [0.0, 5.389, 0.0], [0.0, 0.0, 5.389]], "supercell_ang": [[0.0, -16.167, 0.0], [-16.167, 0.0, 0.0], [0.0, 0.0, -16.167]], "lowest_form": ["Co 0.00 0.00 0.00", "Zn 1.46 1.46 1.46", "Zn -1.46 -1.46 1.45", "Zn -1.46 1.45 -1.46", "Zn 1.45 -1.46 -1.46", "S 2.65 0.00 0.00", "S 0.00 0.00 2.65", "S 0.00 2.65 0.00", "S 0.00 -2.66 0.00", "S -2.66 0.00 0.00", "S 0.00 0.00 -2.66", "Zn 4.04 -1.36 1.36", "Zn 4.04 1.36 -1.36", "Zn 1.36 -1.36 4.04", "Zn -1.36 1.36 4.04", "Zn 1.36 4.04 -1.36", "Zn -1.36 4.04 1.36", "Zn 1.36 -4.04 1.36", "Zn 1.36 1.36 -4.04", "Zn -4.04 1.36 1.36", "Zn -1.36 -4.04 -1.36", "Zn -1.36 -1.36 -4.04", "Zn -4.04 -1.36 -1.36"], "highest_saddle": ["Co 0.00 0.00 0.00", "S 0.65 -2.15 0.39", "S -2.16 0.66 0.39", "Zn -0.86 -0.84 2.03", "S 0.59 0.60 -2.21", "Zn 2.18 -0.86 -0.99", "Zn -0.87 2.18 -0.98", "S 0.59 0.60 3.12", "Zn 1.94 1.94 1.74", "S 3.32 0.59 0.42", "S 0.58 3.33 0.42", "Zn -0.76 -3.48 -0.95", "Zn -3.49 -0.75 -0.95", "S -2.10 -2.10 -2.26", "Zn -0.77 -0.76 -3.62", "Zn 1.99 -3.47 1.83", "Zn -3.48 2.00 1.83", "S -2.19 -2.18 3.20"]}, "warnings_in_any_run_including_those_set_aside": {"cutoff_below_recommended": "The cutoff of 420 eV is below the recommended 500 eV.", "changed_orbitals": "An atom's p, d or f electrons moved to other orbitals or atoms between two SCF runs.", "neb_electronic_states": "The barrier may be based on energies from two different electronic states.", "neb_end_point": "The first end point is at least 0.152 eV higher than another geometry on the same side of the energy maximum, so the barrier from this end point is underestimated."}, "run_times": ["a first look at one charge, with several r²SCAN relaxations side by side, in our DFT code (65 atoms): 1,018 s on 16 vCPUs (AMD EPYC).", "a stretch of the search, which is many r²SCAN relaxations and elastic bands, in our DFT code, 6 runs (65 atoms): 441 to 7,225 s each on 16 vCPUs (AMD EPYC).", "r²SCAN single point, in our DFT code, 4 runs (65 atoms): 34 to 86 s each on 16 vCPUs (AMD EPYC).", "a stretch of the search, which is many r²SCAN relaxations and elastic bands, in our DFT code (217 atoms): 12,318 s on 32 vCPUs (AMD EPYC).", "r²SCAN single point, at the higher cutoff and on the finer mesh, in our DFT code, 3 runs (217 atoms): 557 to 864 s each on 16 vCPUs (AMD EPYC).", "r²SCAN single point, at the higher cutoff and on the finer mesh, in our DFT code, 2 runs (217 atoms): 631 to 786 s each on 32 vCPUs (AMD EPYC).", "relaxations in r²SCAN and then in HSE06, in our DFT code, 2 runs (65 atoms): 461 to 874 s each on 16 vCPUs (AMD EPYC).", "elastic bands in r²SCAN and then in HSE06, with their ends' relaxations, in our DFT code (65 atoms): 2,208 s on 16 vCPUs (AMD EPYC).", "elastic bands in r²SCAN and then in HSE06, with their ends' relaxations, in our DFT code, 2 runs (65 atoms): 1,640 to 3,904 s each on 32 vCPUs (AMD EPYC, Intel Xeon).", "HSE06 single point, in our DFT code (65 atoms): 687 s on 16 vCPUs (AMD EPYC)."]}